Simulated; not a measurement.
{"film": "amorphous In–Ga oxide (In:Ga = 1:1)", "defect": "an oxygen vacancy", "method": "Plane-wave PAW DFT in VASP 6.6.1, with the potentials In_d, Ga_d_GW, Zn, O and H, at 450 eV, in a periodic amorphous cell of about 72 metal atoms, made self-consistent at the one k-point (¼, ¼, ¼). Each run begins with a rough one in PBEsol, which in a charged cell gives a BRMIX warning, as it starts from neutral atoms. Every run is a single point at a structure that r²SCAN relaxed in our DFT code, in a cell that a learned potential had quenched. A defect's structure is a minimum from a search about one site. It needn't be the lowest there, nor its charge the stable one. The cell has one defect for about 100 O, and a uniform background cancels any charge. Its O are matched to the perfect film's by the least movement, which also names any vacant site, and a distance from the defect is from the nearest of that site and its H. The O K edge is the absorption of X-rays by one O's 1s electron, in the dipole approximation, as the mean of three polarisations. The cell is made self-consistent, without spin, with a whole 1s electron or half of one taken from that O and from the cell, in the meta-GGA r²SCAN or LAK. With that density held, the empty levels are found at four special k-points. A line's energy is its level, plus the cost in total energy of the whole hole in the same functional, plus one constant for each method, which puts crystalline ZnO's highest peak at 537.6 eV, the median of seven published spectra, which span 1.1 eV. Lines are Gaussians, 1 eV wide at half height, and there are no vibrations or excitations of a second electron. Everything is for 528 to 548 eV. The edge is where the cross-section first reaches 0.25 Mb, the mean energy is weighted by it, and a peak is a maximum that stands out by 3% of the highest. An initial-state shift is the depth of r²SCAN's 1s level with no hole, less the mean in the perfect cell. For that, the levels of the half of the atoms that lie furthest from the defect are aligned with the perfect cell's. The O is the hydroxyl's, or at a vacancy the one within 4 Å whose level the vacancy changes most, up or down. It's compared with the O at the same site of the perfect film. A film's spectrum would be the mean over all its O. The initial-state shifts aren't corrected for the charged defect's periodic images or background. In, Ga and Zn count as bonded to O within 2.65, 2.35 and 2.5 Å, and to H within 2.45, 2.2 and 2.25, and H to O within 1.3.", "film's_making": "The film is modelled by 8 cubic, periodic and stoichiometric cells of 180 atoms, with no surface and no hydrogen of their own. A learned potential cooled each from a melt, at 10 K/ps from 1,900 to 700 K, at no pressure. r²SCAN relaxed the cells to zero pressure, though a cube keeps a shear stress of about 1 GPa, and aged them: it put a vacancy (neutral, and +2) or a proton at each O, or a hydride beside each metal atom, relaxed, undid that and relaxed again, and kept any form that was over 0.04 eV lower with no O–O or metal–metal bond. A wider search can still find lower ones. A sputtered or ALD film isn't made so, and its structure may differ.", "known_errors": "At three sites in r²SCAN with a whole hole, a 3×3×3 mesh in place of the four k-points changed the cross-section by 1% on average, and moved the edge and peaks by at most 0.1 eV, though a faint peak can come or go. No larger cell was tried, and no second code has repeated a spectrum.", "lab_check": "Six measured peaks of crystalline β-Ga₂O₃, In₂O₃ and Mg(OH)₂ were compared with our nearest ones. On the scale that we had fixed beforehand, from the highest peaks of ZnO and MgO, r²SCAN's with a whole hole were 1.0 eV off on average, or 30% of the peaks' spacing, which misses our bar of 15%. That matched different peaks of MgO, so after seeing the spectra we set the scale here on ZnO alone. On it the miss is 0.5 eV (15%) with a whole hole in either functional, which is no fresh test. Half a hole does as well on the oxides, but gives no separate first peak in the hydroxide. The heights weren't checked, and we found no measured spectrum of a film like these or of a defect.", "series": "O K edges: oxygen vacancies in amorphous In–Ga oxide (In:Ga = 1:1)", "cell": {"name": "cell 6, site 109", "atoms_with_no_defect": "In36 Ga36 O108", "side_Å": 13.23, "film's_density_g/cm³": 6.02}, "charge": "+2", "metals_about_the_vacant_site_in_the_perfect_film": "InGa2", "atoms_within_4_Å_of_the_defect_or_described_below,_by_their_numbers_in_this_cell,_xyz_in_Å": "the vacant site: 0.00 0.00 0.00; O 128: 1.82 -0.06 -1.28; O 120: -0.41 1.33 -1.75; In 12: -0.10 -0.77 -2.10; Ga 63: -1.50 1.54 1.17; O 173: -2.02 -0.17 1.55; Ga 48: 2.55 -1.16 -0.05; O 89: -1.70 -1.94 -1.17; In 31: 1.34 2.32 -0.99; O 162: -0.25 2.93 0.45; O 75: 1.77 -2.01 1.42; In 4: -2.97 -1.60 0.47; O 83: 1.23 0.05 3.23; O 74: -2.71 2.20 -0.05; O 169: -1.39 2.05 2.89; O 93: 3.65 -0.22 1.08; O 144: 0.84 -2.56 -2.72; O 166: -1.32 -0.11 -3.71; Ga 56: -1.43 1.89 -3.20; Ga 51: 2.80 -0.91 2.71", "about_this_form": ["The film doesn't go back once this defect is undone, so its changes include a lasting rearrangement."], "O": "atom 162", "is": "the most changed O within 4 Å", "neighbours_(and_how_many_O_each_metal_has)": "Ga at 1.96 Å (4 O), Ga at 2.00 Å (4 O), In at 2.15 Å (5 O), In at 2.23 Å (6 O)", "from_the_defect_Å": 2.98, "in_the_perfect_film": "Ga at 1.88 Å (4 O), In at 2.08 Å (5 O), In at 2.18 Å (5 O)", "moved_from_there_Å": 0.22, "initial-state_shift_in_r²SCAN_eV": 1.24, "of_which_the_change_from_the_perfect_film_eV": 0.96, "absorption_in_the_perfect_film": {"cross-section_in_Mb_at_every_0.5_eV_from_528_eV": {"r²SCAN, whole hole": "0.00 0.00 0.00 0.00 0.00 0.01 0.03 0.09 0.19 0.38 0.82 1.35 1.39 1.00 0.70 0.52 0.48 0.60 0.64 0.61 0.68 0.80 0.81 0.77 0.68 0.57 0.49 0.48 0.46 0.38 0.35 0.37 0.37 0.38 0.37 0.34 0.30 0.27 0.26 0.28 0.30", "r²SCAN, half a hole": "0.00 0.00 0.00 0.00 0.00 0.02 0.05 0.11 0.20 0.36 0.68 1.13 1.37 1.23 0.91 0.65 0.67 0.74 0.67 0.66 0.78 0.88 0.95 0.95 0.89 0.80 0.72 0.67 0.57 0.49 0.45 0.43 0.44 0.46 0.45 0.41 0.35 0.32 0.32 0.33 0.35", "LAK, whole hole": "0.00 0.00 0.00 0.00 0.00 0.01 0.04 0.10 0.21 0.44 0.92 1.39 1.28 0.87 0.61 0.49 0.49 0.59 0.60 0.58 0.66 0.77 0.78 0.72 0.61 0.53 0.49 0.49 0.45 0.38 0.37 0.40 0.39 0.37 0.34 0.31 0.28 0.26 0.27 0.28 0.30"}, "peaks_in_eV_(and_Mb)": {"r²SCAN, whole hole": "533.7 (1.45), 538.7 (0.81)", "r²SCAN, half a hole": "534.0 (1.37), 536.4 (0.75), 539.2 (0.96)", "LAK, whole hole": "533.6 (1.42), 538.7 (0.79)"}, "edge_eV": {"r²SCAN, whole hole": 532.21, "r²SCAN, half a hole": 532.21, "LAK, whole hole": 532.13}, "mean_energy_eV": {"r²SCAN, whole hole": 538.4, "r²SCAN, half a hole": 538.7, "LAK, whole hole": 538.37}}, "absorption_with_the_defect": {"cross-section_in_Mb_at_every_0.5_eV_from_528_eV": {"r²SCAN, whole hole": "0.00 0.00 0.00 0.00 0.00 0.00 0.00 0.01 0.04 0.17 0.50 1.22 2.01 1.85 1.01 0.51 0.41 0.44 0.50 0.48 0.44 0.50 0.62 0.68 0.69 0.61 0.57 0.58 0.58 0.53 0.46 0.40 0.39 0.38 0.39 0.38 0.33 0.30 0.29 0.29 0.33", "r²SCAN, half a hole": "0.00 0.00 0.00 0.00 0.00 0.00 0.01 0.03 0.08 0.20 0.40 0.87 1.74 2.16 1.53 0.81 0.52 0.58 0.63 0.55 0.53 0.61 0.71 0.81 0.78 0.72 0.72 0.73 0.75 0.71 0.59 0.51 0.46 0.46 0.48 0.44 0.38 0.34 0.33 0.36 0.39", "LAK, whole hole": "0.00 0.00 0.00 0.00 0.00 0.00 0.00 0.01 0.06 0.24 0.66 1.40 1.94 1.60 0.85 0.46 0.40 0.44 0.47 0.44 0.42 0.47 0.58 0.65 0.65 0.59 0.54 0.55 0.56 0.52 0.45 0.40 0.40 0.40 0.40 0.37 0.32 0.29 0.28 0.29 0.33"}, "peaks_in_eV_(and_Mb)": {"r²SCAN, whole hole": "534.2 (2.09), 539.8 (0.69)", "r²SCAN, half a hole": "534.4 (2.17), 536.9 (0.63), 539.6 (0.81)", "LAK, whole hole": "534.0 (1.95), 539.7 (0.66)"}, "edge_eV": {"r²SCAN, whole hole": 532.67, "r²SCAN, half a hole": 532.67, "LAK, whole hole": 532.52}, "mean_energy_eV": {"r²SCAN, whole hole": 538.54, "r²SCAN, half a hole": 538.8, "LAK, whole hole": 538.5}}, "change_from_the_perfect_film_eV": {"edge": {"r²SCAN, whole hole": 0.46, "r²SCAN, half a hole": 0.46, "LAK, whole hole": 0.39}, "mean energy": {"r²SCAN, whole hole": 0.14, "r²SCAN, half a hole": 0.1, "LAK, whole hole": 0.13}}, "run_times": ["r²SCAN ground state, with core levels and field gradients, in VASP, 2 runs (179 to 180 atoms): 664 to 976 s each on 16 vCPUs (AMD EPYC).", "r²SCAN single point with a core hole, and its absorption at that density, in VASP, 2 runs (179 to 180 atoms): 2,349 to 3,466 s each on 16 vCPUs (AMD EPYC, Intel Xeon).", "r²SCAN single point with half a core hole, and its absorption at that density, in VASP, 2 runs (179 to 180 atoms): 3,246 to 3,341 s each on 16 vCPUs (AMD EPYC).", "LAK single point with a core hole, and its absorption at that density, in VASP, 2 runs (179 to 180 atoms): 2,050 to 3,581 s each on 16 vCPUs (AMD EPYC).", "LAK ground state, with core levels and field gradients, in VASP, 2 runs (179 to 180 atoms): 891 to 1,495 s each on 16 vCPUs (AMD EPYC)."]}